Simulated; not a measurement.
{"formula": "MoCrNiRu", "space_group": "Pmmm", "property": "magnetic ground state among collinear orders", "method": {"name": "r²SCAN", "program": "dft", "known_error": "On metals of V to Ni other than oxides and halides in our tests, it told rightly whether a magnet has a net moment or is an antiferromagnet in 82 of 96, made strong magnets' net moments 14% too large on average, and gave moments to 13 of 22 that have no magnetic order. Its competing phases and elements may have used any of our builds. Put on one zero, their energies agreed within 0.13 meV per atom in nine of ten, but about one magnetic run in fifty ended in another state."}, "notes": ["The moments are spins alone, and a site's is that within a sphere whose radius is about 0.4 of its atom's shortest bond.", "r²SCAN puts the magnetic metals Cr, Fe and Co too low in energy beside many of their compounds, so one that has been made can seem unstable, most of all where that element is among its competing phases.", "Plain r²SCAN's moments in the antiferromagnetic metals that we tested were about right where the measured ones are large, but 1 to 2 μB too high where those are about 2 μB or less. Plain r²SCAN also gives moments, small or large, to many metals that have no magnetic order."], "caution": "Some of these results are doubtful; see the notes after them.", "structure": {"cell": {"a": 3.784, "b": 3.668, "c": 3.723}, "sites": [["Mo", "1a", 0, 0, 0], ["Cr", "1f", 0.5, 0.5, 0], ["Ni", "1d", 0.5, 0, 0.5], ["Ru", "1g", 0, 0.5, 0.5]], "relaxed_in": "r²SCAN", "starting_structure": "a calculated one from the Alexandria database"}, "values": {"magnetic_order": "antiferromagnetic", "kind_of_order_is_decided_in_this_method": true, "net_moment_μB_per_formula_unit": 0.0, "site_moments_μB": {"Cr": [1.84, -1.84]}, "list_of_orders": [{"order": "the ground state's order (spins opposed in all of the Cr–Cr pairs at 3.66 Å, all at 3.74 Å and all at 3.80 Å)", "energy_meV_per_magnetic_atom": -2.2}, {"order": "parallel spins", "energy_meV_per_magnetic_atom": 0}, {"order": "spins opposed in all of the Cr–Cr pairs at 3.66 Å, half at 3.74 Å and all at 3.80 Å", "energy_meV_per_magnetic_atom": 19.4}, {"order": "spins opposed in all of the Cr–Cr pairs at 3.66 Å, none at 3.74 Å and all at 3.80 Å", "energy_meV_per_magnetic_atom": 45}]}, "ground_state": {"method": "r²SCAN", "program": "dft", "energy_above_hull_meV_per_atom": 109}, "notes_on_the_results": {"notes": ["By their coarse meshes of k-points, the list's energies can be several meV off.", "Spins are opposed in all of the Cr–Cr pairs at 3.67 Å and in all at 3.72 Å. The spins form alternating (111) layers, 2.2 Å apart.", "This is the lowest state found from 11 collinear starts. The list's distances and energies, per Cr, are from rougher runs with fewer k-points, on the structure relaxed from parallel spins. With the two compared states relaxed and with the full k-points, this state lies 5.9 meV per Cr below parallel spins. The list leaves out further states, from +62 up."]}}